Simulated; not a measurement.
{"formula": "Ba3W2O9", "space_group": "R-3m", "property": "point defect", "of": {"defect": "Ba vacancy", "site": ["Ba", "6c", 0, 0, 0.2122]}, "method": {"name": "r²SCAN supercell at one k-point, searched from several starting structures in PBEsol, corrected for its size, and set against HSE06's band edges", "program": "VASP 6.6.1, with our DFT code for the band edges and the permittivity, and pydefect 0.10.1 for the correction"}, "notes": ["Each charge's spin was chosen at a k-point that splits degenerate levels, and in PBEsol unless another came close there, so a higher one may be the true one. Only the nearest neighbours are listed, so longer bonds may be left out. In such a compound of W, HSE06's gap may be too wide as well as too narrow, and the levels' depths err with it. The edges' error also passes into the formation energies of charged states, and of those with a shallow or localised carrier.", "The remaining notes are on the crystal's structure and ground state.", "In a wide-gap oxide of Ti, V, Nb, Ta, Mo or W, the gap in r²SCAN is typically 0 to 15% below the measured edge of absorption, by our tests."], "caution": "Some of these results are doubtful; see the notes after them.", "values": {"host_band_gap_eV": 4.13, "stable_charges": null, "transition_levels": [{"charges": "+2/+1", "above_valence_band_eV": null, "below_conduction_band_eV": null}, {"charges": "+1/0", "above_valence_band_eV": null, "below_conduction_band_eV": null}, {"charges": "0/-2", "above_valence_band_eV": null, "below_conduction_band_eV": null}], "formation_energy_with_fermi_level_at_valence_band_top_eV": {"+2": null, "+1": 2.87, "0": null, "-2": 5.99}, "formation_energy_with_fermi_level_in_mid_gap_eV": 1.87, "growth_for_these_energies": {"favours_the_defect": "most", "chemical_potentials_from_elements_at_0_K_eV": {"Ba": -5.28}, "in_equilibrium_with": ["O₂ gas at 1000 K and 1 bar", "solid BaWO₄ from the Materials Project"]}, "opposite_growth": {"chemical_potentials_from_elements_at_0_K_eV": {"Ba": -2.68}, "in_equilibrium_with": ["elemental W", "solid Ba₂WO₅ from the Materials Project"], "adds_to_formation_energy_eV": 2.6}, "unpaired_electrons": {"+2": 2, "+1": 1, "0": 0, "-2": 0}}, "structure": {"cell": {"a": 5.742, "c": 20.9}, "sites": [["Ba", "3a", 0, 0, 0], ["Ba", "6c", 0, 0, 0.2122], ["W", "6c", 0, 0, 0.3944], ["O", "9e", 0.5, 0, 0], ["O", "18h", 0.1584, 0.8416, 0.5624]], "relaxed_in": "r²SCAN", "starting_structure": "a calculated one from the Open Quantum Materials Database"}, "ground_state": {"method": "r²SCAN", "program": "our DFT code", "energy_above_hull_meV_per_atom": 0, "magnetic_order": "none"}, "notes_on_the_results": {"notes": ["By its imaginary polar vibration the perfect crystal would distort at 0 K, and these numbers are for the undistorted form.", "Charges from +2 to −2 were calculated, in a supercell of 56 atoms whose images lie 9.6 Å apart. There, at one mean-value k-point, away from Γ, VASP relaxed 36 defect structures with PBEsol, and then, with r²SCAN, the best at each charge that the defect held. A relaxation stops, often at its first step in the second functional, once it is predicted to gain under 4 meV more in the first or 8 meV in the second, and that gain is counted. One that runs out of steps may have up to 50 meV left. The size correction (after Kumagai and Oba) uses a static permittivity taken as 20 to over 200 by axis. In our DFT code's perturbation theory with r²SCAN a polar vibration is imaginary, at 73i cm⁻¹, so the crystal has no static permittivity of its own, and that vibration is taken as real and very soft. Of two sites it is on the one that is lowest at a charge of −2, by 0.37 eV in PBEsol. Its other charges were started only there, and on another site its levels may differ.", "Aligned by the mean electrostatic potential, HSE06's valence-band top lies 0.73 eV below r²SCAN's, and its conduction-band bottom 0.35 eV above r²SCAN's, whose gap is 3.04 eV with the supercell's settings. These values leave out spin–orbit coupling, which narrows the ground state's gap by 0.07 eV. Unless it is said below, a deep level stays put while those edges move, so its depth changes by that edge's shift.", "At a charge of −2, its 12 nearest O (at first 2.85 to 3.03 Å away) move about 0.05 Å outwards. At a charge of +1, with one unpaired electron and 88% of the atoms' spin on two O, one O atom nearby moves 1.0 Å towards the site, and then has 1 O at 1.35 Å, while one other O atom moves 0.7 Å. At a charge of +2, with two unpaired electrons and 92% of the atoms' spin on two O, one O atom nearby moves 1.5 Å towards the site, and then has 1 O at 1.23 Å, while one other O atom moves 1.3 Å towards the site.", "At a charge of 0 it or the atoms near it can rearrange, but the best such structure that was found misses being stable by 0.28 eV where it comes nearest: one O atom nearby moves 1.2 Å towards the site, and then has 1 O at 1.52 Å.", "At a charge of +2 at least one starting structure didn't settle, or rearranged the whole cell, and is left out. At a charge of 0 or above, the vacancy's holes can bond the anions around it in many ways. So further starting structures brought those anions together, or moved one towards the empty site. The most promising new structures, if any, were also relaxed in r²SCAN, and count where it finds them clearly lower. A still lower one isn't ruled out.", "Where this defect's charge is +2 or +1, an atom has left its site, or a carrier lies some way off, so the defect has no clear centre. The size correction's point charge is then put at whichever of several places, among the defect's parts, makes the correction largest. One point charge describes so extended a defect only roughly, so those energies and their levels are less sure.", "The closed shell at a charge of 0 came out unstable beside a stable open one, from whose structure it wasn't started. So a lower form or spin of it may have been missed, and its energy and levels aren't settled.", "These numbers aren't settled, and are only for information. The charges that came out stable are +2, +1 and −2. With the Fermi level at the valence-band top, the formation energy came out at 4.20 eV at a charge of 0. Counted from the valence-band top, the runs put the level (+1/−2) at 1.04 eV.", "With the Fermi level at the valence-band top, the formation energy is 5.12 eV at a charge of −1. By these runs that charge is never stable.", "O₂ is taken as no richer than at 1000 K and 1 bar, and all else is at 0 K. With the Fermi level less than 1.13 eV below the conduction-band bottom its energy is below zero, so it would form until it had pushed the Fermi level back.", "At one or more charges, the potentials at the distant atoms, on which the correction for the supercell's size is aligned, disagree among themselves. So that correction is unusually uncertain there, and the values that it's likeliest to spoil aren't given."], "on_the_method": {"known_error": "This sort of defect wasn't checked systematically, but donors' levels deeper than 0.1 eV were 0.4 eV from measured ones on average, and anion vacancies' 0.6 eV; formation energies were 0.5 eV off for Schottky and Frenkel pairs, nearly all in halides, and a like calculation of neutral oxygen vacancies was 0.8 eV off."}}, "run_times": {"this_property": ["Our DFT code, r²SCAN single point (14 atoms, 4×4×4 k-mesh): 9 s on 4 vCPUs (Intel Xeon).", "Our DFT code, HSE06 single point with band energies (14 atoms, 36 k-points, bands at 2 k-points): 34 s on 16 vCPUs (Intel Xeon).", "Our DFT code, r²SCAN single point with band energies (14 atoms, 108 k-points, bands at 4 k-points): 11 s on 4 vCPUs (Intel Xeon).", "Our DFT code, r²SCAN DFPT Γ-point phonons, permittivity and Born charges with their ground state (14 atoms, 4×4×4 k-mesh, further k-points of its own for the field's response): 25 s on 16 vCPUs (AMD EPYC).", "pydefect, finite-size charge corrections, 36 runs: 2 to 7 s each on 4 vCPUs, summing to 2.0 min.", "Its runs, timed or not, include those on the perfect crystal, and any on an element, but not those behind its hull of competing phases."]}}